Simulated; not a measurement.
{"formula": "Zn4Be3Si3O12S", "space_group": "P-43n", "property": "lattice thermal conductivity", "of": {"temperature_K": 300}, "method": {"name": "the phonons' Boltzmann equation with three-phonon, four-phonon and isotope scattering, and wave-like tunnelling between branches, on forces from r²SCAN", "program": "The DFT code, phono3py 4.13 and FourPhonon 1.3, with our own scripts for the force constants", "known_error": "In our test of r²SCAN near 300 K on 44 crystals that are bonded in three dimensions, it lay typically 13% above single crystals' measured values and 50% above polycrystals', and one in ten was off by a factor of 2."}, "notes": ["The conductivity is a mean over directions, for the perfect lattice as it is at 0 K, whether or not that survives to this temperature.", "The force constants were fitted to the forces in 32 randomly displaced supercells, with Born charges found by perturbation theory with r²SCAN.", "The strongest bonds set the cubic forces' share, which says little of a loosely held atom.", "The carriers' medians are weighted by the heat that each mode carries, and that of the free path needn't be the product of the other two. These medians follow whichever modes still carry the heat, so more scattering can raise them.", "Branches are counted from the lowest at each wavevector.", "The phonons' mesh has 125 wavevectors, and a listed mode's share of the heat is that of all its equivalent wavevectors together. The modes nearest Γ also stand for the longer waves that the mesh misses, so their shares, and those of the lowest frequencies, depend on the mesh.", "Tunnelling between branches is in the conductivity, and is left out of the shares of the heat and of the medians.", "The crystal is taken as perfectly ordered, and any mixing of its elements on one kind of site, as in a solid solution, would usually lower the conductivity, and greatly if their masses differ widely.", "Wavevectors q are in the reciprocal axes of the conventional cell.", "The remaining notes are on the crystal's structure and ground state.", "The gap in r²SCAN is typically 20 to 30% too narrow, by our tests."], "values": {"conductivity_W_per_m_K": 19, "isotopically_pure_conductivity_W_per_m_K": 20, "conductivity_in_100_nm_grains_W_per_m_K": 6.2, "frequency_below_which_heat_is_carried_in_100_nm_grains_cm-1": {"50%": 79, "90%": 174}, "percent_of_heat_by_the_lowest_three_branches_in_100_nm_grains": 67, "lattice_thermal_diffusivity_mm2_per_s": 8.3, "isochoric_heat_capacity_MJ_per_m3_K": 2.31, "heat_carriers": {"median_free_path_nm": 270, "median_speed_km_per_s": 3.6, "median_lifetime_ps": 55, "percent_of_heat_capacity_that_carries_half_the_heat": 0.45}, "frequency_below_which_heat_is_carried_cm-1": {"50%": 57, "90%": 104}, "percent_of_heat_by_frequency_cm-1": {"0 to 40": 20, "40 to 60": 24, "60 to 80": 30, "80 to 100": 14, "100 to 120": 5, "120 to 140": 1, "over 140": 5}, "percent_of_heat_by_branch": {"1": 36, "2": 30, "3": 21, "4": 1, "5": 3, "6": 1, "7 to 138": 7}, "modes_that_carry_the_most_heat": [{"branch": 3, "at": "q = (1/5, 0, 0)", "equivalent_wavevectors": 6, "frequency_cm-1": 60, "speed_km_per_s": 7.1, "lifetime_ps": 61, "percent_of_heat": 11.3}, {"branch": 1, "at": "q = (1/5, 0, 0)", "equivalent_wavevectors": 6, "frequency_cm-1": 34, "speed_km_per_s": 4.0, "lifetime_ps": 170, "percent_of_heat": 10.2}, {"branch": 2, "at": "q = (1/5, 0, 0)", "equivalent_wavevectors": 6, "frequency_cm-1": 34, "speed_km_per_s": 4.0, "lifetime_ps": 170, "percent_of_heat": 10.2}, {"branch": 1, "at": "q = (1/5, 1/5, 0)", "equivalent_wavevectors": 12, "frequency_cm-1": 42, "speed_km_per_s": 3.5, "lifetime_ps": 130, "percent_of_heat": 9.8}, {"branch": 3, "at": "q = (1/5, 1/5, 0)", "equivalent_wavevectors": 12, "frequency_cm-1": 86, "speed_km_per_s": 6.9, "lifetime_ps": 29, "percent_of_heat": 8.5}, {"branch": 2, "at": "q = (1/5, 1/5, 0)", "equivalent_wavevectors": 12, "frequency_cm-1": 48, "speed_km_per_s": 3.9, "lifetime_ps": 78, "percent_of_heat": 7.3}, {"branch": 1, "at": "q = (2/5, 1/5, 0)", "equivalent_wavevectors": 24, "frequency_cm-1": 67, "speed_km_per_s": 3.2, "lifetime_ps": 49, "percent_of_heat": 5.0}, {"branch": 1, "at": "q = (2/5, 1/5, 1/5)", "equivalent_wavevectors": 24, "frequency_cm-1": 72, "speed_km_per_s": 3.0, "lifetime_ps": 41, "percent_of_heat": 3.5}], "heat_capacity_weighted_anharmonic_linewidth_percent_of_frequency": 1.1, "cubic_forces_at_classical_thermal_displacements_percent_of_harmonic": 14, "four_phonon_percent_of_heat_carrying_phonons_scattering": 5, "tunnelling_percent_of_conductivity": 3}, "structure": {"cell": {"a": 8.102}, "sites": [["Zn", "8e", 0.1657, 0.1657, 0.1657], ["Be", "6c", 0.25, 0.5, 0], ["Si", "6d", 0.25, 0, 0.5], ["O", "24i", 0.0941, 0.3622, 0.6378], ["S", "2a", 0, 0, 0]], "relaxed_in": "r²SCAN", "starting_structure": "a calculated one from the Materials Project"}, "ground_state": {"method": "r²SCAN", "program": "dft", "energy_above_hull_meV_per_atom": 0, "magnetic_order": "none"}, "notes_on_the_results": {"notes": ["The conductivity would be 5% higher without four-phonon scattering, and unchanged in the relaxation-time approximation.", "Our own correction for the longest sound waves, which phono3py's mesh samples poorly, gives 24% of the conductivity.", "The grains' walls are taken to scatter every phonon. The conductivity in grains includes 0.53 W/(m K) of tunnelling, which was calculated again with the walls' scattering added to the modes' widths.", "By the fitted force constants, the lowest optical mode at Γ is 100 cm⁻¹, with 75% of its kinetic energy on Zn and 14% on S; and the lowest mode of the waves that double the cell, at X, is 77 cm⁻¹, moving the atoms mostly across the wavevector, with 55% of its kinetic energy on Zn, 24% on O and 11% on Si. A mode can be low because its atoms are heavy, so these shares needn't show which atom is held most loosely.", "A separate calculation of its harmonic spectrum, by frozen waves, found no imaginary mode at its own wavevectors."]}, "run_times": {"this_property": ["Drawing of randomly displaced supercells: 5 s on 4 vCPUs (AMD EPYC).", "r²SCAN single point, 36 runs: from 11 s (138 atoms, 4 k-points) to 40 s (230 atoms, 4 k-points) on 16 vCPUs, summing to 14 min.", "r²SCAN DFPT permittivity and Born charges with their ground state (46 atoms, 3×3×3 k-mesh, further k-points of its own for the field's response): 18 s on 16 vCPUs (AMD EPYC).", "phono3py and FourPhonon, phonon Boltzmann transport with three-phonon scattering and randomly sampled four-phonon processes, after a fit of force constants to given forces (46 atoms, 125 three-phonon q-points): 4.0 min on 16 vCPUs (Intel Xeon).", "Together these used 4.9 vCPU-hours."]}}